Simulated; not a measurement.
{"formula": "HgGa4P4Se", "space_group": "R3m", "property": "a calculation that gave no result", "of": {"calculation": "a switching path"}, "method": {"name": "a switching path, for the crystal as relaxed in r²SCAN", "program": "The DFT code for the ground state"}, "notes": ["The remaining notes are on the crystal's structure and ground state.", "With spin–orbit coupling a gap in r²SCAN is usually too narrow, so it needn't be nearer the real one than the gap without."], "caution": "The crystal's structure or ground state is in some doubt; see the notes after the results.", "structure": {"cell": {"a": 3.904, "c": 49.27}, "sites": [["Hg", "3a", 0, 0, 0], ["Ga", "3a", 0, 0, 0.1919], ["Ga", "3a", 0, 0, 0.398], ["Ga", "3a", 0, 0, 0.5885], ["Ga", "3a", 0, 0, 0.795], ["P", "3a", 0, 0, 0.0494], ["P", "3a", 0, 0, 0.2399], ["P", "3a", 0, 0, 0.4461], ["P", "3a", 0, 0, 0.843], ["Se", "3a", 0, 0, 0.6374]], "relaxed_in": "r²SCAN", "starting_structure": "a calculated one, made by putting other elements into a structure from the Materials Project or the Crystallography Open Database and relaxing it with the learned potential PET-OMat"}, "ground_state": {"method": "r²SCAN", "program": "dft", "energy_above_hull_meV_per_atom": 29, "magnetic_order": "none"}, "notes_on_the_results": {"notes": ["The polarisation would be the change from a reference, a non-polar structure halfway to the reversed crystal, and each one that DFT was given couldn't be relaxed, or changed too far as it relaxed. The search found only far references, which take a large shear, or a shift of over 1.2 Å for some atom or 0.56 Å as a root mean square. A real crystal may well not switch by so long a route.", "The remaining notes are on the crystal's structure and ground state.", "Without spin–orbit coupling, a narrow gap in r²SCAN of a compound of Sb, Te, Hg or Tl can be too wide as well as too narrow."]}, "run_times": {"this_calculation": ["r²SCAN relaxation (10 atoms, 48 k-points, 18 steps): 39 s on 4 vCPUs (AMD EPYC).", "r²SCAN relaxation, 2 runs (10 atoms): 22 s (192 k-points, 9 steps) and 25 s (512 k-points, 6 steps) on 16 vCPUs (AMD EPYC).", "r²SCAN single point (10 atoms, 512 k-points): 12 s on 16 vCPUs (AMD EPYC).", "Together these used 18 vCPU-minutes."]}}